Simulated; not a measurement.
{"formula": "Sm6WO12", "space_group": "R-3", "property": "relaxed structure and formation energy", "method": {"name": "r²SCAN", "program": "our DFT code", "known_error": "On compounds of trivalent lanthanides with 4f in the core in our tests, it missed measured volumes by 1.5% and five formation enthalpies by 0.1 eV per atom on average. Its competing phases and elements may have used any of our builds. Put on one zero, their energies agreed within 0.13 meV per atom in nine of ten, but about one magnetic run in fifty ended in another state."}, "notes": ["A learned potential took the relaxation's first steps, and DFT finished it. No distortion of lower symmetry was looked for, except any that an order of spins or orbitals brings, so the crystal may be unstable against one.", "The values with spin–orbit coupling rest on a further run, with no atom moved. All the others leave it out. In our tests on six compounds, our DFT code and VASP differed by 0.01 eV per atom on average in the coupling's effect on the formation energy.", "The hull is built from a list of measured and predicted phases of these elements, in the same method. Most of those were relaxed by a learned potential and then loosely by DFT, which in a few left the potential's cell as it was.", "A label such as O1 counts that element's sites, in the structure's order.", "The formation energy is relative to rhombohedral Sm, bcc W and O₂ molecules.", "Our list of phases has no other structure of this formula, so none was compared.", "Sm is calculated as trivalent, with its 4f electrons held in the core, so their moment and levels are left out. Its PAW file is pslibrary's, regenerated with an added f projector that was set by agreement with VASP.", "Holding 4f in the core leaves false steps in formation energy from one lanthanide to the next. In our tests against measurement, and relative to La₂O₃, the sesquioxides in plain r²SCAN are bound too weakly by 0.4 eV for each Pr, 0.25 for Nd and 0.1 for Sm, and too strongly by up to 0.1 for Tb to Er and 0.2 for Tm. Gd's and Lu's, with 4f in the valence, are 0.15 and 0.2 too weak on that scale. The steps are smaller in alloys. The energy above the hull mostly cancels these steps. A frozen 4f shell overstates the lanthanides' contraction. In our r²SCAN tests against measured cells, insulators' volumes were typically 2% too large with Pr or Nd and 1 to 2% too small with Dy to Tm, against 0.5% too large with Y, La or Lu. Sm's empty 4f level may really lie below the conduction band, and narrow the gap.", "The gap in r²SCAN is usually too narrow, unless a real 4f level lies inside it.", "With spin–orbit coupling a gap in r²SCAN is usually too narrow, so it needn't be nearer the real one than the gap without.", "Its values with spin–orbit coupling are our DFT code's without it, plus the changes that VASP finds in r²SCAN, since our DFT code can't add it with our PAW files that hold 4f electrons in the core."], "structure": {"cell": {"a": 9.99, "c": 9.569}, "sites": [["Sm", "18f", 0.0449, 0.2565, 0.6445], ["W", "3a", 0, 0, 0], ["O", "18f", 0.0354, 0.2249, 0.4021], ["O", "18f", 0.0393, 0.1798, 0.8904]], "relaxed_in": "r²SCAN", "before_relaxation": {"source": "a calculated one from the Alexandria database", "space_group": "R-3", "cell": {"a": 10.077, "c": 9.647}, "sites": [["Sm", "18f", 0.0437, 0.2553, 0.644], ["W", "3a", 0, 0, 0], ["O", "18f", 0.0347, 0.2245, 0.4019], ["O", "18f", 0.0376, 0.1809, 0.8896]]}}, "values": {"formation_energy_eV_per_atom": -3.528, "energy_above_hull_meV_per_atom": 0, "band_gap_eV": 3.36, "gap_is_direct": false, "least_direct_gap_eV": 3.41, "density_g_per_cm3": 7.7, "volume_Å3_per_atom": 14.51, "magnetic_order_without_4f_moments": "none", "formation_energy_with_spin_orbit_eV_per_atom": -3.512, "band_gap_with_spin_orbit_eV": 3.24, "least_direct_gap_with_spin_orbit_eV": 3.29, "dimensions_of_bonding": 3, "is_polar": false, "nearest_neighbours_Å": {"W–O": 1.94, "Sm–O": 2.25}, "neighbours": {"Sm": "7 O at 2.25 to 2.71 Å", "W": "6 O at 1.94 Å [WO₆ octahedron, angles 86 to 94°]", "O1": "4 Sm at 2.25 to 2.34 Å", "O2": "1 W at 1.94 Å and 3 Sm (1 at 2.47, 1 at 2.49 and 1 at 2.71 Å)"}, "shortest_distances_of_other_pairs_Å": {"Sm–Sm": 3.64, "Sm–W": 3.65}, "lowest_mixture_of_other_formulas": [{"formula": "Sm2O3", "space_group": "Ia-3", "share_of_atoms": 0.526, "formation_energy_eV_per_atom": -3.729, "structure_is_from": "the Materials Project"}, {"formula": "Sm2WO6", "space_group": "C2/c", "share_of_atoms": 0.474, "formation_energy_eV_per_atom": -3.271, "structure_is_from": "the Materials Project"}], "energy_above_that_mixture_meV_per_atom": -16}, "measured": ["Measured on Sm6WO12 (phase not stated): formation enthalpy -6508.6 kJ/mol, or -3.5504 eV/atom.", "Measured on Sm6WO12 (phase not stated): formation enthalpy -6508.6 kJ/mol."], "notes_on_the_results": {"notes": ["Through its 7 O, Sm shares edges with 8 Sm and 1 W, and corners with 2 Sm and 1 W. Through its 6 O, W shares edges with 6 Sm, and corners with 6 Sm.", "The relaxed crystal is itself among the listed phases, one built by analogy with a form of Gd₆WO₁₂.", "No moments survive from a start with parallel spins.", "The band gap is indirect, from a point near k = (0.48, −0.43, 0.17) to a point near k = (0.03, 0.92, 0.04). The least direct gap lies at a point near k = (0.53, 0.29, 0.04). Here k is in the reciprocal axes of the conventional cell.", "In VASP's r²SCAN, the gap with spin–orbit coupling is 3.25 eV, against 3.37 eV without it. Its band edges weren't searched for again with spin–orbit coupling, so its gap with that may be too wide."]}, "run_times": {"relaxation_and_ground_state": ["The learned potential PET-OMat, first guess at the structure, which DFT may not use (19 atoms): 16 s on 4 vCPUs (Intel Xeon).", "Our DFT code, r²SCAN single point (19 atoms, 54 k-points, spin-polarised): 28 s on 4 vCPUs (Intel Xeon).", "Our DFT code, r²SCAN single point (19 atoms, 160 k-points): 16 s on 16 vCPUs (Intel Xeon).", "Our DFT code, r²SCAN relaxation (19 atoms, 54 k-points, 6 steps): 19 s on 16 vCPUs (Intel Xeon).", "Our DFT code, r²SCAN single point with band energies, 2 runs (19 atoms, 54 k-points): 10 s (bands at 52 k-points) and 13 s (bands at 63 k-points) on 16 vCPUs (Intel Xeon).", "Our DFT code, r²SCAN single point with band energies (19 atoms, 54 k-points, bands at 15 k-points): 19 s on 4 vCPUs (Intel Xeon)."]}}